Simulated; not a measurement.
{"formula": "Pd3Au2Zn", "space_group": "Cmmm", "property": "relaxed structure and formation energy", "method": {"name": "r²SCAN", "program": "dft", "known_error": "On alloys and other crystals with few anions or none in our tests, it missed measured formation enthalpies by 0.05 eV per atom and volumes by 1.5% on average. Its competing phases and elements may have used any of our builds. Put on one zero, their energies agreed within 0.13 meV per atom in nine of ten, but about one magnetic run in fifty ended in another state."}, "notes": ["The values with spin–orbit coupling rest on a further run, with no atom moved. All the others leave it out.", "The hull is built from a list of measured and predicted phases of these elements, in the same method. Most of those were relaxed by a learned potential and then loosely by DFT, which in a few left the potential's cell as it was.", "In our tests the cohesive energies of 22 transition metals missed by 0.4 eV per atom on average, and a compound carries its elements' errors in proportion.", "The states at the Fermi level are averaged over about 0.1 eV.", "A label such as Pd1 counts that element's sites, in the structure's order.", "The formation energy is relative to fcc Pd (ferromagnetic in r²SCAN, unlike the real metal; the moments lower that metal by about 10 meV per Pd atom), fcc Au and hcp Zn."], "values": {"formation_energy_eV_per_atom": -0.294, "energy_above_hull_meV_per_atom": 10, "cohesive_energy_eV_per_atom": 3.73, "band_gap_eV": 0.0, "states_at_fermi_level_per_eV_per_atom": 0.26, "unenhanced_sommerfeld_coefficient_mJ_per_K2_per_mol_of_atoms": 0.62, "density_g_per_cm3": 13.87, "volume_Å3_per_atom": 15.54, "magnetic_order": "none", "formation_energy_with_spin_orbit_eV_per_atom": -0.297, "band_gap_with_spin_orbit_eV": 0.0, "states_at_fermi_level_with_spin_orbit_per_eV_per_atom": 0.29, "dimensions_of_bonding": 3, "is_polar": false, "nearest_neighbours_Å": {"Pd–Zn": 2.63, "Pd–Au": 2.7}, "neighbours": {"Pd1": "2 Zn at 2.64 Å, 6 Au (2 at 2.70, 2 at 2.76 and 2 at 2.77 Å) and 4 Pd at 3.09 Å", "Pd2": "3 Zn (1 at 2.63 and 2 at 2.64 Å), 5 Au at 2.70 to 2.90 Å and 5 Pd (2 at 2.91, 1 at 3.07 and 2 at 3.09 Å)", "Au1": "8 Pd (4 at 2.76 and 4 at 2.90 Å) and 4 Au at 3.03 Å", "Au2": "8 Pd at 2.70 Å and 4 Zn at 2.97 Å", "Au3": "8 Pd (4 at 2.77 and 4 at 2.84 Å) and 4 Au (2 at 3.01 and 2 at 3.03 Å)", "Zn": "8 Pd (2 at 2.63 and 6 at 2.64 Å) and 2 Au at 2.97 Å"}, "shortest_distances_of_other_pairs_Å": {"Zn–Zn": 3.13}, "lowest_mixture_of_other_formulas": [{"formula": "Pd2AuZn", "space_group": "P4/mmm", "share_of_atoms": 0.667, "formation_energy_eV_per_atom": -0.401, "structure_is_from": "Alexandria"}, {"formula": "PdAu", "space_group": "I4_1/amd", "share_of_atoms": 0.333, "formation_energy_eV_per_atom": -0.111, "structure_is_from": "our own calculations"}], "energy_above_that_mixture_meV_per_atom": 10}, "structure": {"cell": {"a": 4.274, "b": 12.841, "c": 6.795}, "sites": [["Pd", "4k", 0, 0, 0.2582], ["Pd", "8n", 0, 0.3267, 0.2743], ["Au", "2b", 0.5, 0, 0], ["Au", "2c", 0.5, 0, 0.5], ["Au", "4i", 0, 0.1672, 0], ["Zn", "4j", 0, 0.1608, 0.5]], "relaxed_in": "r²SCAN", "before_relaxation": {"source": "a calculated one from the Alexandria database", "space_group": "Cmmm", "cell": {"a": 4.347, "b": 13.057, "c": 6.782}, "sites": [["Pd", "4k", 0, 0, 0.2577], ["Pd", "8n", 0, 0.3269, 0.2734], ["Au", "2b", 0.5, 0, 0], ["Au", "2c", 0.5, 0, 0.5], ["Au", "4i", 0, 0.1671, 0], ["Zn", "4j", 0, 0.1607, 0.5]]}}, "notes_on_the_results": {"notes": ["DFT reaches this structure both by itself and after a learned potential has taken the relaxation's first steps. No distortion of lower symmetry was looked for, except any that an order of spins or orbitals brings, so the crystal may be unstable against one.", "No lower state came from starting with parallel spins.", "Its electrons could fill whole bands, but these overlap the next by at least 1.32 eV."]}, "run_times": {"relaxation_and_ground_state": ["The learned potential PET-MAD, first guess at the structure, which DFT may not use (12 atoms): 11 s on 4 vCPUs (AMD EPYC).", "r²SCAN single point, 6 runs (12 atoms): from 13 s (48 k-points, spin-polarised) to 54 s (480 k-points) on 4 vCPUs (Intel Xeon), summing to 3.1 min.", "r²SCAN relaxation, 2 runs (12 atoms): 19 s (225 k-points, 6 steps) and 40 s (480 k-points, 7 steps) on 16 vCPUs (Intel Xeon).", "r²SCAN relaxation (12 atoms, 72 k-points, 7 steps): 44 s on 4 vCPUs (Intel Xeon).", "r²SCAN single point with band energies (12 atoms, 216 k-points, bands at 214 k-points): 29 s on 16 vCPUs (Intel Xeon).", "r²SCAN single point with density of states (12 atoms, 144 k-points, 1,152-point k-mesh for the density of states): 27 s on 16 vCPUs (Intel Xeon).", "r²SCAN+SOC single point with density of states (12 atoms, 144 k-points, 1,152-point k-mesh for the density of states): 91 s on 16 vCPUs (Intel Xeon).", "Together these used 71 vCPU-minutes."]}}